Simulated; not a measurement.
{"formula": "HfAu4Al3", "space_group": "R-3m", "property": "Bader charges", "method": {"name": "r²SCAN, with Bader's analysis of the density", "program": "our DFT code", "known_error": "In our tests on over 100 crystals, our DFT code's and VASP's mean charges of an element differed by 0.01 e in the median, and by about 0.3 e at most, in perchlorates, where our DFT code's match a calculation with all the electrons."}, "notes": ["Sites are numbered by element in the order of the structure's list, and are given only where an element's atoms differ by 0.05 e or more.", "A Bader charge is not an oxidation state: in a salt it's usually smaller, and in an alloy it also counts how the atoms share the space.", "Our own script averages the atoms' charges, and gives any maximum of the density on a bond between two like atoms of a non-metal or metalloid to those atoms.", "Electrons between the atoms, as in an electride, count as an atom's unless the density has a maximum there.", "The values leave out spin–orbit coupling."], "values": {"mean_charges_e": {"Hf": 1.79, "Au": -1.79, "Al": 1.79}, "charges_of_unlike_sites_e": {"Au1": -1.45, "Au2": -2.13, "Al1": 1.91, "Al2": 1.73}, "mean_basin_volumes_Å3": {"Hf": 13.7, "Au": 25.1, "Al": 7.4}}, "structure": {"cell": {"a": 4.396, "c": 24.408}, "sites": [["Hf", "3a", 0, 0, 0], ["Au", "6c", 0, 0, 0.129], ["Au", "6c", 0, 0, 0.3891], ["Al", "3b", 0, 0, 0.5], ["Al", "6c", 0, 0, 0.2535]], "relaxed_in": "r²SCAN", "starting_structure": "a calculated one from the Alexandria database"}, "ground_state": {"method": "r²SCAN", "program": "our DFT code", "energy_above_hull_meV_per_atom": 95, "magnetic_order": "none"}, "notes_on_the_results": {"notes": ["The remaining notes are on the crystal's structure and ground state.", "The crystal's relaxation began in space group C2/m with 8 atoms in the primitive cell, and ended within 0.03 Å of the higher symmetry of space group R-3m."]}, "run_times": {"this_property": ["Our DFT code, r²SCAN single point with Bader charges (8 atoms, 720 k-points): 17 s on 16 vCPUs (AMD EPYC)."]}}